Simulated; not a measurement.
{"formula": "Fr2PdP2", "space_group": "Cmcm", "property": "refractive index and optical absorption", "method": {"name": "r²SCAN+rVV10 by independent particles, moved to HSE06's gap, without excitons, local fields, phonons or spin–orbit coupling", "program": "dft", "known_error": "In our tests on 54 crystals with direct gaps over 1.2 eV, it missed the refractive index measured below the gap by 3% on average, while Abbe numbers were about a quarter too high, and absorption near the edge was often only half the measured."}, "notes": ["The onsets share the error of HSE06's gap. In our tests on nine compounds of Pd, Pt or Ir without moments, none an oxide, fluoride or chloride, HSE06 missed the measured gap by 0.3 eV on average, either way.", "The remaining notes are on the crystal's structure and ground state.", "Nearly all the compounds of Fr from which the hull is built are copies of like elements' compounds, so a missing competing phase is likelier than usual."], "caution": "The crystal's structure or ground state is in some doubt; see the notes after the results.", "values": {"refractive_index_at_long_wavelengths": 2.68, "electronic_permittivity": 7.2, "refractive_index_at_589_nm": 3.89, "refractive_index_at_589_nm_by_polarisation": {"along a": 2.84, "along b": 3.98, "along c": 4.64}, "birefringence_at_long_wavelengths": 0.42, "birefringence_at_589_nm": 1.796, "abbe_number": null, "onset_of_direct_absorption_at_1_per_μm_eV": 2.07, "onset_above_band_gap_eV": 0.67, "onset_of_direct_absorption_at_10_per_μm_eV": 2.17, "direct_absorption_at_589_nm_per_μm": 3.2, "efficiency_of_an_ideal_solar_cell_0.5_μm_thick_by_direct_absorption_percent": 13.2}, "structure": {"cell": {"a": 6.966, "b": 15.027, "c": 6.226}, "sites": [["Fr", "4c", 0, 0.2143, 0.25], ["Fr", "4c", 0, 0.5861, 0.25], ["Pd", "4a", 0, 0, 0], ["P", "8g", 0.1555, 0.9014, 0.25]], "relaxed_in": "r²SCAN+rVV10", "starting_structure": "a guess, made by putting other elements into another crystal's structure, with its cell estimated from like compounds, by learned potentials and a fit to DFT's volumes"}, "ground_state": {"method": "r²SCAN+rVV10", "program": "dft", "energy_above_hull_meV_per_atom": 0, "magnetic_order": "none"}, "notes_on_the_results": {"notes": ["Every transition is moved up by 0.67 eV, which makes the least direct gap 1.87 eV, as in HSE06. The band gap in HSE06 is 1.41 eV, and without phonons nothing is absorbed between the two.", "The transition across r²SCAN+rVV10's least direct gap, at Γ, is forbidden or nearly so: its Kane energy 2|p|²/m is under 0.01 eV. The first transition at that point whose mean Kane energy is 1 eV or more lies 0.75 eV higher.", "The polarisations' onsets lie close together: their spread, from where one reaches 1 per μm to where all do, is 0.05 eV.", "Up to 9 eV, the mean ε₂, smoothed by 0.1 eV, has peaks of 11 at 2.4 eV and 6.2 at 4.7 eV.", "Light of 589 nm lies above the direct gap, so the index there is the real part of a complex one, which we haven't tested and which can change fast with the wavelength. The mean index doesn't rise from 656 nm to 486, where it is 3.27 and 2.94, so it has no Abbe number.", "Sunlight (AM1.5G) offers 32.6 mA/cm² above the band gap of 1.41 eV, of which a film 500 nm thick on a mirror, with no reflection at its front, absorbs 13.2 by direct transitions. With only the radiative loss of a perfect absorber with that gap, a film's efficiency would be 13.2%. With so indirect a gap a real film also absorbs with a phonon's help, as silicon does, and could be far more efficient.", "The remaining notes are on the crystal's structure and ground state.", "At its size, the gap in r²SCAN+rVV10 is typically 20 to 40% too narrow, by our tests, and can be under half the real one."]}, "run_times": {"this_property": ["HSE06 single point with band energies (10 atoms, 48 k-points, bands at 7 k-points): 15 s on 32 vCPUs (AMD EPYC).", "r²SCAN+rVV10 single point with independent-particle optics, 2 runs (10 atoms, 48 k-points): 28 s (1 k-point for the optics, 27 empty bands) and 3.8 min (67 empty bands, k·p interpolation between the k-points) on 4 vCPUs (AMD EPYC).", "Together these used 25 vCPU-minutes."]}}